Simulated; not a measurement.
{"formula": "GaP", "space_group": "F-43m", "property": "the elastic constants, and the bulk, shear and Young's moduli", "method": {"name": "small strains, starting from the crystal as relaxed in revPBE+D3", "program": "our DFT code", "run_in": "revPBE+D3", "as_run": ["Our DFT code strained the relaxed crystal, in revPBE+D3."], "in_general": "The cell is strained slightly along each independent direction, its atoms are relaxed, and the elastic constants are read from the stresses, in the ground state's own method and magnetic order. The moduli are Hill's means for a dense polycrystal at 0 K. They say how a perfect crystal gives at first, and nothing of when it yields or breaks. Our DFT code, VASP or ABINIT gives the forces and stresses, and our own scripts fit the constants to them. Outside our DFT code they also relax the atoms, and they correct VASP's stress for its cutoff."}, "notes": ["Our DFT code strained the relaxed crystal, in revPBE+D3."], "values": {"bulk_modulus_in_GPa": 87, "shear_modulus_in_GPa": 53, "Young's_modulus_in_GPa": 133}, "structure": {"cell": {"a": 5.42}, "sites": [["Ga", "4a", 0, 0, 0], ["P", "4c", 0.25, 0.25, 0.25]], "relaxed_in": "revPBE+D3", "starting_structure": "a measured one from the Crystallography Open Database"}, "notes_on_the_results": {"notes": ["Elastic constants in GPa (atoms relaxed under strains of about 1%): C₁₁ = 135, C₁₂ = 62.4, C₄₄ = 68.9.", "A polycrystal, by Hill's mean: bulk modulus 86.6 GPa, shear modulus 53.3 GPa, Young's modulus 133 GPa, Poisson's ratio 0.24."]}, "run_times": {"this_calculation": ["Our DFT code, revPBE+D3 relaxation in a fixed cell for the elastic constants, 2 runs (2 atoms, 432 k-points, 3 steps): 4 s each on 4 vCPUs (Intel Xeon)."]}}